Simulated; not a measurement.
{"formula": "NiTe2", "space_group": "P-3m1", "property": "sound speeds, the Debye temperature, and rough estimates of the thermal conductivity", "method": {"name": "Christoffel's equation for sound, starting from the crystal as relaxed in BEEF-vdW", "program": "VASP 6.6.1", "run_in": "BEEF-vdW", "by_quantity": ["Debye temperature, longitudinal speed of sound, transverse speed of sound: BEEF-vdW, from the elastic constants"], "in_general": "The elastic constants, from strained cells in the ground state's own method, give the speeds and the Debye temperature. Cahill's model gives the conductivity of a glass, and Slack's formula a rough one for the crystal, with no scattering calculated and the anharmonicity guessed from Poisson's ratio. In our test on 51 measured crystals, with r²SCAN's elastic constants, Slack's was typically off by a factor of 2.6, either way. The ground state's own program gives the stresses. Our own scripts fit the elastic constants to them, and apply the published formulas."}, "structure": {"cell": {"a": 3.916, "c": 5.468}, "sites": [["Ni", "1a", 0, 0, 0], ["Te", "2d", "1/3", "2/3", 0.2406]], "relaxed_in": "BEEF-vdW", "starting_structure": "a measured one from the Crystallography Open Database"}, "values": {"longitudinal_sound_speed_of_a_polycrystal_in_km/s": 3.02, "shear_sound_speed_of_a_polycrystal_in_km/s": 1.59, "Debye_mean_of_the_sound_speeds_in_km/s": 1.65, "highest_sound_speed_in_any_direction_in_km/s": 3.88, "lowest_sound_speed_in_any_direction_in_km/s": 1.1, "acoustic_impedance_of_a_polycrystal_in_MRayl": 21.7, "Debye_temperature_from_the_elastic_constants_in_K": 170, "least_lattice_thermal_conductivity_at_300_K_by_Cahill's_model_in_W/(m_K)": 0.4, "lattice_thermal_conductivity_at_300_K_by_Slack's_formula_in_W/(m_K)": null}, "notes_on_the_results": {"notes": ["Sound, from the elastic constants by VASP's BEEF-vdW: in a polycrystal 3.02 km/s lengthwise and 1.59 in shear, from a bulk modulus of 41.2 GPa, a shear modulus of 18.1 GPa and a density of 7.18 g/cm³. Its acoustic impedance is 21.7 MRayl.", "The three waves' speeds in km/s are 3.87, 2.21 and 1.10 along a; 2.33, 1.15 and 1.15 along c. Over all directions they range from 1.10 to 3.88.", "Debye temperature: 170 K, from a mean speed of 1.65 km/s, which is over the single crystal's directions and weights the slowest waves most.", "Cahill's model gives 0.40 W/(m K) at 300 K for the conductivity that its lattice would have as a glass, which is roughly the least that it could have.", "In BEEF-vdW it is a metal, whose electrons carry and scatter heat, so Slack's estimate is left out."]}, "run_times": {"this_calculation": ["The learned potential PET-OMat, finite-difference Hessian to precondition DFT's relaxation, 4 runs (3 atoms): 8 to 9 s each on 4 vCPUs (Intel Xeon), summing to 33 s.", "VASP, BEEF-vdW relaxation in a fixed cell for the elastic constants, 4 runs (3 atoms, 5,054 k-points): from 5.2 min (2 steps) to 10 min (3 steps) on 16 vCPUs, summing to 33 min.", "Together these used 9.0 vCPU-hours."]}}